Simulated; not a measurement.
{"formula": "AsSe2", "space_group": "P2_1", "property": "band gap", "method": {"name": "HSE06, without phonons or spin–orbit coupling, but for the values that name the coupling", "program": "dft", "known_error": "In our tests on 150 semiconductors to which it gave 1 to 4 eV, HSE06 missed the measured gap by 0.3 eV on average, and was up to about 1 eV too narrow in ionic ones."}, "notes": ["HSE06's band edges were sought on its k-mesh, at points where the ground state's bands lie at or near their edges, and where its own levels pointed to a narrower gap. So a place that symmetry doesn't fix is usually taken from those bands, and is only rough.", "Coordinates of k are in the reciprocal axes of the conventional cell."], "structure": {"cell": {"a": 7.496, "b": 10.446, "c": 8.162, "beta": 105.75}, "sites": [["As", "2a", 0.0426, 0, 0.3789], ["As", "2a", 0.095, 0.5075, 0.1567], ["As", "2a", 0.2585, 0.2829, 0.9312], ["As", "2a", 0.3868, 0.289, 0.467], ["Se", "2a", 0.0313, 0.2785, 0.6492], ["Se", "2a", 0.0398, 0.2822, 0.1138], ["Se", "2a", 0.2492, 0.9843, 0.6697], ["Se", "2a", 0.2745, 0.0099, 0.2117], ["Se", "2a", 0.3049, 0.5083, 0.9693], ["Se", "2a", 0.3093, 0.5104, 0.4421], ["Se", "2a", 0.3841, 0.7805, 0.6996], ["Se", "2a", 0.4113, 0.8057, 0.24]], "relaxed_in": "r²SCAN+rVV10", "starting_structure": "a guess, made by putting other elements into another crystal's structure, and relaxing or resizing it with learned potentials"}, "values": {"band_gap_eV": 1.38, "gap_type": "indirect", "valence_top_at": "near k = (0.19, 0, 0)", "conduction_bottom_at": "Γ", "least_direct_gap_eV": 1.43, "least_direct_gap_at": "near k = (0.13, 0, 0.01)", "band_gap_with_spin_orbit_eV": 1.35}, "ground_state": {"method": "r²SCAN+rVV10", "program": "dft", "energy_above_hull_meV_per_atom": 21, "band_gap_eV": 0.9, "magnetic_order": "none"}, "notes_on_the_results": {"notes": ["At their nearest, the two edges' k-points lie 0.17 Å⁻¹ apart.", "The gap with spin–orbit coupling is HSE06's, less the 0.03 eV that the coupling takes from the gap in r²SCAN on this structure.", "The remaining notes are on the crystal's structure and ground state.", "Another structure of this formula, one from Alexandria in space group C2, whose strongest bonds, judged by their lengths, form layers, lies 6 meV per atom below the crystal."]}, "run_times": {"this_property": ["HSE06 single point with band energies (24 atoms, 24 k-points, bands at 10 k-points): 77 s on 32 vCPUs (AMD EPYC).", "r²SCAN single point (24 atoms, 20 k-points): 29 s on 4 vCPUs (AMD EPYC).", "r²SCAN single point (24 atoms, 72 k-points): 30 s on 16 vCPUs (AMD EPYC).", "r²SCAN single point with band energies, 2 runs (24 atoms, 40 k-points): 54 s (bands at 52 k-points) and 63 s (bands at 94 k-points) on 16 vCPUs (AMD EPYC).", "r²SCAN+SOC single point with band energies (24 atoms, 36 k-points, with a search for the band edges over many further k-points): 5.1 min on 16 vCPUs (AMD EPYC).", "Together these used 2.7 vCPU-hours.", "Of these, the runs added for a study of the band edges with spin–orbit coupling (methods run: r²SCAN, r²SCAN+SOC) used 2.0 vCPU-hours.", "A calculation may also rest on runs that weren't added for it."]}}